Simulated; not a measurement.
{"property": "XPS core-level shifts at a defect", "host": "monoclinic HfO₂", "formula": "HfO2", "space_group": "P2_1/c", "defect": "F on a site of O next to a vacancy of Hf", "symbol": "F_O–v_Hf(-3)", "charge": -3, "series": ["Core-level shifts of F in monoclinic HfO₂", "Core-level shifts of the host's atoms around a guest on a site of O next to a vacancy of Hf in monoclinic HfO₂"], "method": "Every value is calculated by DFT, and not measured, in the plane-wave PAW program VASP 6.6.1. The cell has 144 sites, on a lattice from r²SCAN in our DFT code, with one mean-value k-point, a cutoff of 410 eV and the PAW files F, Hf_sv_GW and O. The start is the lowest state of this charge in an earlier search of many sites, shapes and spins, in r²SCAN and HSE06. Its relaxation is in the meta-GGA r²SCAN, as a closed shell. That state's bonds, charges and core levels are used to choose at most three atoms, within 5.5 Å of the defect. On that structure, r²SCAN, the screened hybrid HSE06 and the GGA PBEsol give each one's binding energy as the difference of two total energies (ΔSCF), without and with a whole core hole. Its electron leaves the cell, the valence electrons relax, and the atoms and the other core electrons are held. The hole has no spin, and there is no spin–orbit coupling. Such an energy holds a constant of the PAW file, so only its shift is given, from a reference in the same supercell. Our own code aligns each cell with the perfect one by its far atoms' core levels, and takes out the potential of a charged defect's images, as Kumagai and Oba's point charges (Phys. Rev. B 89, 195205) in the crystal's calculated static permittivity. Bader charges are from critic2, with the smooth valence density summed in the whole density's basins, so they can differ from all-electron ones. The warm-ups start from neutral atoms' density, which in a charged cell draws a harmless warning from VASP's mixer (BRMIX).", "definitions": "A positive shift is to a higher binding energy. It's that between two peaks of one sample, with one Fermi level, in the limit of few defects. A defect that moves the Fermi level also moves all the peaks together, which isn't counted. A charged defect's own potential is counted, with no screening by free carriers or by a nearby defect of the other sign. The initial-state part is from the Kohn–Sham core level in the ground state, and the screening part is the rest, which is negative where the electrons screen the hole better than at the reference. The final state is the one that an SCF with a closed shell reached, and there are no satellites, widths or intensities. Few atoms lie beside a dilute defect, so a shift doesn't show that its peak could be seen. A small v is a vacancy.", "lab_check": "This method missed its lab check, whose mark was a mean miss of 25%. On 36 shifts of a host's atom with one or two known bonds changed, r²SCAN's mean miss was 0.63 eV, or 56% of the measured shifts' mean size (59% in HSE06 and 52% in PBEsol). Of the 34 that were measured at 0.3 eV or more, it gave 33 the right sign and 1 almost no shift, but it gave the smaller shift of Si–H in silicon the wrong sign. All are lines of O, C, Si, Ge or As, so no metal's line was checked, and none was measured at a lone defect in a bulk crystal. They are of the same bond at a surface, at an interface or in a film, where its strain, screening and charge differ. Our shift was too large in 13 of the 14 where our defect was charged (mostly O–H), and too small in 15 of the 22 where it was neutral. On 6 shifts between two forms of a guest, mostly in heavily doped or implanted samples, r²SCAN's mean miss was 2.55 eV (89%), with every sign right. Most of that miss is from two shifts in SiO₂ between forms of opposite charge, which it made about 2.5 times too large.", "known_error": "In our tests in r²SCAN, a cell about twice as large moved 35 shifts at 16 charged defects by a mean 0.02 eV (1.5% of their mean size) and at most 0.08, and 12 shifts at 6 neutral ones by a mean 0.04 eV (6%) and at most 0.15, at a deep defect in silicon. A cutoff of 600 eV with harder PAW files for the light elements moved 20 shifts by a mean 0.01 eV (0.7%). Like atoms' core levels in the perfect cells differ by up to 0.04 eV, and mostly by under 0.01, so a shift of under 0.1 eV means little. Searching 61 defects again, with three times the random moves, found a lower state at 7 of their 183 stable charges (4%).", "notes": ["In our tests on a few gas molecules, this PAW file for Hf, with its frozen core, made Hf 4f shifts from the HfO₂ molecule's line about 0.3 eV (19%) larger than all-electron ΔSCF's in PySCF."], "lines": [{"line": "F 1s", "atom": "F1", "which": "the defect's own F", "neighbours_in_r²SCAN": "2 Hf at 2.06 to 2.16 Å and 2 O at 2.49 to 2.67 Å", "Bader_charge_in_r²SCAN_e": -0.75, "against": "the line of F_O(+1) in the same crystal", "shift_eV": {"r²SCAN": -1.99, "HSE06": -2.01, "PBEsol": -1.9}, "agreement_between_methods": "The three methods agree on the sign. They span 0.11 eV, or 6% of their mean size.", "parts_in_r²SCAN_eV": {"initial_state": -1.95, "screening": -0.04}, "alignment_and_images_included_in_r²SCAN_eV": -0.92, "reference_sites_in_r²SCAN": [{"neighbours": "3 Hf at 2.15 to 2.28 Å and 6 O at 2.48 to 2.77 Å", "Bader_charge_e": -0.79}]}, {"line": "Hf 4f", "atom": "Hf3", "which": "the Hf whose bonds the defect changes most, or one of several such, which is on or near a site of its own, 2.2 Å from the nearest part of the defect", "neighbours_in_r²SCAN": "6 O at 2.05 to 2.23 Å and 1 F at 2.16 Å", "Bader_charge_in_r²SCAN_e": 2.65, "against": "the line of Hf in the perfect crystal", "shift_eV": {"r²SCAN": -0.38, "HSE06": -0.37, "PBEsol": -0.38}, "agreement_between_methods": "The three methods agree on the sign. They span 0.01 eV, or 3% of their mean size.", "parts_in_r²SCAN_eV": {"initial_state": -0.4, "screening": 0.02}, "alignment_and_images_included_in_r²SCAN_eV": -0.71, "reference_sites_in_r²SCAN": [{"neighbours": "7 O at 2.04 to 2.25 Å", "Bader_charge_e": 2.65}]}, {"line": "O 1s", "atom": "O4", "which": "the O whose bonds the defect changes most, or one of several such, which is on or near a site of its own, 2.2 Å from the nearest part of the defect", "neighbours_in_r²SCAN": "2 Hf at 1.92 to 1.98 Å", "Bader_charge_in_r²SCAN_e": -1.2, "against": "the line of O on the same kind of site in the perfect crystal", "shift_eV": {"r²SCAN": -1.56, "HSE06": -1.61, "PBEsol": -1.51}, "shift_from_the_mean_line_of_all_its_sites_eV": {"r²SCAN": -1.8, "HSE06": -1.87, "PBEsol": -1.75}, "agreement_between_methods": "The three methods agree on the sign. They span 0.10 eV, or 6% of their mean size.", "parts_in_r²SCAN_eV": {"initial_state": -1.44, "screening": -0.12}, "alignment_and_images_included_in_r²SCAN_eV": -0.72, "reference_sites_in_r²SCAN": [{"share": 0.5, "neighbours": "4 Hf at 2.14 to 2.25 Å", "Bader_charge_e": -1.35, "shift_from_the_mean_eV": 0.24}, {"is_this_atom's": true, "share": 0.5, "neighbours": "3 Hf at 2.04 to 2.14 Å", "Bader_charge_e": -1.29, "shift_from_the_mean_eV": -0.24}]}], "structure_in_r²SCAN": {"shape": "One F lies on a 3-fold site of O, with 2 Hf at 2.06 to 2.16 Å and 2 O at 2.49 to 2.67 Å. A 7-fold site of Hf is empty, 2.11 Å from the F. The site of O that holds F is of kind 2 of 2, which has 3 Hf at 2.04 to 2.14 Å in the perfect crystal.", "largest_force_eV_per_Å": 0.03, "triplet_above_the_closed_shell_at_this_structure_and_k_point_eV": 4.62, "nearest_and_most_shifted_atoms": {"columns": "atom, x, y and z (Å from the defect's middle), Bader charge (e), and initial-state shift (eV; F 1s, Hf 4f and O 1s) from its own site in the perfect crystal, or for one of the defect's own atoms from its reference", "rows": ["F1 0.601 0.790 -0.354 -0.75 -1.95", "Hf2 2.353 1.838 -0.076 +2.65 -0.25", "Hf3 -0.217 1.350 -2.272 +2.65 -0.40", "O4 1.262 -1.885 0.616 -1.20 -1.44", "O5 0.143 -0.080 2.434 -1.22 -1.32", "O6 -1.334 -2.379 -1.204 -1.27 -1.31", "O7 -1.824 -2.477 1.623 -1.27 -1.17", "O8 -1.814 0.375 -1.415 -1.29 -1.14", "O9 -2.378 0.457 1.489 -1.30 -1.37", "O10 1.549 2.449 -1.955 -1.31 -0.49", "O11 1.132 3.301 0.633 -1.30 -0.40", "O12 1.011 -0.135 -2.958 -1.30 -0.44", "O13 -1.217 2.923 -1.056 -1.36 -0.54", "O14 2.953 0.355 1.321 -1.36 -0.44", "O15 3.362 0.255 -1.284 -1.36 -0.39", "Hf16 1.711 -1.211 2.418 +2.61 -1.04", "Hf17 -1.063 1.338 2.948 +2.61 -0.96"]}, "references": {"F_O(+1)": "One F lies on a 3-fold site of O, with 3 Hf at 2.15 to 2.28 Å and 6 O at 2.48 to 2.77 Å. The site of O that holds F is of kind 2 of 2, which has 3 Hf at 2.04 to 2.14 Å in the perfect crystal."}, "primitive_cell_Å": ["5.1136 0.0000 -0.0068", "0.0000 5.1816 0.0000", "-0.8647 0.0000 5.2237"], "supercell_matrix": [[-1, 2, -1], [1, 2, 1], [2, -1, -1]], "nearest_image_Å": 12.4}, "run_times": ["r²SCAN relaxation in VASP, with core levels and a triplet's single point (143 atoms): 1,155 s on 16 vCPUs (AMD EPYC).", "r²SCAN relaxation of the perfect cell in VASP, with core levels and Bader charges (144 atoms): 341 s on 16 vCPUs (AMD EPYC).", "r²SCAN relaxation in VASP, with core levels, a triplet's single point and Bader charges (144 atoms): 707 s on 16 vCPUs (AMD EPYC).", "r²SCAN single point in VASP, and its Bader charges in critic2, 3 runs (143 to 144 atoms): 244 to 326 s each on 16 vCPUs (AMD EPYC).", "r²SCAN single points without a core hole and with each, in VASP, from a semilocal warm-up, 4 runs (143 to 144 atoms): 580 to 2,006 s each on 16 vCPUs (AMD EPYC).", "HSE06 single point without a core hole, in VASP, from a semilocal warm-up, 3 runs (143 to 144 atoms): 1,096 to 1,950 s each on 16 vCPUs (AMD EPYC, Intel Xeon).", "HSE06 single point with a core hole, in VASP, from a semilocal warm-up, 7 runs (143 to 144 atoms): 1,254 to 2,113 s each on 16 vCPUs (AMD EPYC, Intel Xeon).", "PBEsol single points without a core hole and with each, in VASP, from a semilocal warm-up, 4 runs (143 to 144 atoms): 345 to 720 s each on 16 vCPUs (AMD EPYC).", "PBEsol single point without a core hole, in VASP, from a semilocal warm-up (144 atoms): 222 s on 16 vCPUs (AMD EPYC)."]}